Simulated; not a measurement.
{"material": "YB₁₂ on InAlAs₂(110)", "family": "metallic compounds on III–V and II–VI semiconductors", "design": {"semiconductor": "InAlAs2", "face": "(110)", "contact": "YB12"}, "name": "YB₁₂ on InAlAs₂(110)", "semiconductor": "InAlAs2", "semiconductor_face": "(110)", "contact": "YB12", "contact_structure": "relaxed from COD 2310102", "contact_space_group": "Fm-3m", "spin": "none, so any magnetic order is left out", "terminating_element": null, "segregated_element": null, "method": "Periodic cells of alternating semiconductor and contact, each with two interfaces and its own orientation of the contact, which takes the strain. The learned potential PET-MAD chose each cell's endings and arrangement. Our DFT code then relaxed all but the semiconductor's middle in r²SCAN (PAW, 480 eV). A barrier joins r²SCAN's Fermi level to the bulk's HSE06 band edges through the electrostatic potential in that middle, with spin–orbit coupling in the valence edge. It and the interface energy are means of the cell's two interfaces. The interface energy is against the bulk semiconductor and the strained contact, whose strain energy is the learned potential's, at the chemical potentials given, which are in the middle of any range that is left free, and against the pure element for any added atoms. That with no reservoir has each cell at the potentials that favour it least, of those that the two crystals allow with the difference between the two mixed elements held as given. A relaxation has settled once its forces are under 0.12 eV/Å and the next step promises under 0.03 eV, or once they are under 0.35 eV/Å and two steps have gained under 0.03 eV.", "check_against_measurements": {"summary": "This method failed its comparison with measurements on such contacts. Against 47 published barriers of cleanly laid contacts on III–V crystals, nearly all pure metals and two on an antimony-covered face, it was 0.30 eV off (root mean square), and 0.19 eV too low on average. The difference between two contacts on one crystal was 0.22 eV off, which is worse than the 0.17 eV of predicting none, though the difference between two semiconductors under one metal did beat that. These compounds, the ordered alloys and interface energies are unchecked. So these values are this method's, and aren't known to be a real contact's.", "properties": {}}, "notes": ["with one cell, the barrier is that of the arrangement found, and another search could give a different one", "arsenic's chemical potential is against its layers as r²SCAN relaxed them, which lie much further apart than in grey arsenic", "every interface is clean and at 0 K; the search lets the outer 3 to 4 Å of each crystal mix, which for a reactive metal can take up most or all of the contact, as that may be only 11 Å thick", "the search is short and can miss the lowest arrangement, and the barriers have no image lowering or band bending", "the k-mesh is shifted to leave out the zone's centre, so states at a band's very edge aren't sampled; a negative barrier means that the Fermi level lies in the band, and its size is rough", "VASP supplied the band edges' small steps from the k-mesh to the true extrema, and the spin–orbit shift", "the two mixed elements' chemical potentials differ as the energies of formation of InAs and AlAs do, or as nearly as the contact allows", "InAlAs₂ is an ordered crystal, which stands for the alloy with equal parts"], "electron_barrier_eV": 0.64, "hole_barrier_eV": 0.72, "hse06_band_gap_eV": 1.36, "interface_energy_J_per_m2": 1.84, "interface_energy_with_no_reservoir_J_per_m2": 2.43, "values_are": "means over the cells", "cells_without_a_result": 0, "barrier_standard_error_eV": 0.38, "barrier_standard_error_is": "from the difference between a cell's two interfaces", "chemical_potentials_against_the_elements_eV": {"In": -0.37, "Al": -0.85, "As": -0.37, "Y": -1.74, "B": -0.14}, "cells": [{"contact_face": "(110)", "contact_strains_percent": [-3.5, -3.9], "area_angstrom2": 73.6, "formula": "Al20As38B121In17Y13", "electron_barrier_eV": 0.64, "hole_barrier_eV": 0.72, "interface_energy_J_per_m2": 1.84, "rough_electron_barriers_at_the_semiconductors_upper_and_lower_faces_from_the_field_in_its_middle_eV": [0.27, 1.02], "k_mesh": [4, 4, 1], "largest_force_eV_per_angstrom": 0.108, "relaxation_settled": true, "thickest_mixed_layer_angstrom": 0.0, "contact_atoms": 134, "contact_atoms_over_3.6_angstrom_from_the_semiconductors": 89, "structure_from_the_learned_potential": {"lattice_angstrom": [[4.156, 5.901, 0.0], [-8.311, 5.901, 0.0], [-3.743, -1.651, 40.503]], "species": ["Y", "Y", "B", "B", "B", "B", "B", "B", "B", "B", "B", "B", "B", "B", "B", "B", "B", "B", "B", "B", "B", "B", "B", "B", "B", "B", "B", "Y", "B", "Y", "B", "As", "As", "Al", "Al", "As", "As", "In", "In", "In", "As", "Al", "Al", "Al", "As", "As", "As", "As", "As", "As", "In", "In", "In", "Al", "As", "Al", "As", "Al", "As", "As", "As", "As", "In", "In", "In", "Al", "As", "Al", "As", "Al", "As", "As", "As", "As", "In", "In", "In", "Al", "As", "Al", "As", "Al", "As", "As", "As", "As", "In", "In", "In", "Al", "Al", "As", "As", "Al", "As", "In", "As", "As", "In", "Al", "As", "As", "Al", "As", "Al", "As", "Y", "Y", "Y", "B", "B", "B", "B", "B", "B", "B", "B", "B", "B", "B", "B", "B", "B", "B", "B", "B", "B", "B", "B", "B", "B", "Y", "B", "Y", "B", "B", "B", "B", "B", "B", "B", "B", "B", "B", "B", "B", "B", "B", "B", "B", "B", "B", "B", "B", "B", "B", "B", "Y", "Y", "B", "B", "B", "B", "B", "B", "B", "B", "B", "B", "B", "B", "B", "B", "B", "B", "B", "B", "B", "B", "B", "B", "B", "B", "Y", "Y", "B", "B", "B", "B", "B", "B", "B", "B", "B", "B", "B", "B", "B", "B", "B", "B", "B", "B", "B", "B", "B", "B", "B", "B"], "cartesian_positions_angstrom": [[-4.86, 7.641, -15.232], [-0.676, 4.653, -15.296], [2.824, 6.591, -15.281], [-4.139, 11.533, -15.251], [-1.365, 9.582, -14.844], [0.006, 8.592, -14.841], [-2.725, 6.163, -14.698], [1.315, 3.265, -14.195], [-2.604, 3.304, -14.416], [-0.016, 6.921, -14.44], [-5.43, 5.327, -14.406], [-6.961, 6.083, -14.205], [-1.422, 2.0, -14.18], [-4.1, 10.135, -14.156], [-2.875, 8.951, -14.359], [1.579, 6.238, -14.145], [-2.429, 10.356, -13.533], [-2.558, 4.839, -13.651], [1.099, 7.839, -13.514], [-3.997, 5.894, -13.657], [-1.441, 6.413, -13.635], [-7.007, 7.556, -13.358], [-0.086, 2.526, -13.283], [-2.9, 7.42, -13.556], [-5.504, 9.652, -13.283], [1.512, 4.784, -13.185], [0.004, 4.068, -12.771], [3.654, 6.037, -12.313], [-1.349, 5.065, -12.509], [-4.416, 4.064, -12.093], [-4.05, 6.927, -12.333], [-5.608, 8.039, -11.907], [1.314, 7.608, -11.423], [-2.132, 6.819, -11.488], [0.28, 5.438, -11.201], [-4.112, 10.618, -9.513], [-4.295, 4.716, -9.312], [-2.138, 8.794, -9.481], [-6.017, 8.82, -9.36], [-2.226, 3.154, -9.196], [0.095, 4.355, -9.084], [-4.138, 11.759, -7.339], [-4.168, 5.924, -7.229], [0.002, 5.935, -7.214], [-2.089, 7.265, -7.311], [2.088, 7.238, -7.302], [-6.228, 7.243, -7.278], [-4.156, 4.554, -5.194], [-4.156, 10.455, -5.194], [0.0, 4.554, -5.194], [-2.078, 8.852, -5.194], [2.078, 2.951, -5.194], [-2.078, 2.951, -5.194], [-4.156, 5.901, -3.117], [-2.078, 7.249, -3.117], [4.156, 5.901, -3.117], [-6.233, 7.249, -3.117], [0.0, 5.901, -3.117], [2.078, 7.249, -3.117], [-4.156, 4.554, -1.039], [-4.156, 10.455, -1.039], [0.0, 4.554, -1.039], [-2.078, 8.852, -1.039], [2.078, 2.951, -1.039], [-2.078, 2.951, -1.039], [-4.156, 5.901, 1.039], [-2.078, 7.249, 1.039], [4.156, 5.901, 1.039], [-6.233, 7.249, 1.039], [0.0, 5.901, 1.039], [2.078, 7.249, 1.039], [-4.156, 4.554, 3.117], [-4.156, 10.455, 3.117], [0.0, 4.554, 3.117], [-2.078, 8.852, 3.117], [-6.233, 8.852, 3.117], [-2.078, 2.951, 3.117], [-4.156, 5.901, 5.194], [-2.078, 7.249, 5.194], [4.156, 5.901, 5.194], [-6.233, 7.249, 5.194], [0.0, 5.901, 5.194], [2.078, 7.249, 5.194], [0.002, 4.527, 7.239], [-4.163, 4.555, 7.274], [-4.16, 10.462, 7.322], [-2.086, 8.872, 7.226], [-2.084, 2.946, 7.26], [-6.231, 8.83, 7.3], [0.025, 5.859, 9.289], [-4.188, 5.951, 9.303], [-2.068, 7.208, 9.286], [2.073, 7.22, 9.34], [-4.162, 11.795, 9.423], [-6.25, 7.306, 9.485], [-2.198, 9.024, 11.134], [0.126, 4.399, 11.272], [-4.16, 4.508, 11.314], [-2.043, 2.992, 11.333], [-6.227, 8.842, 11.426], [-4.354, 10.507, 11.588], [-2.026, 7.112, 13.073], [0.033, 5.67, 13.35], [-6.13, 7.251, 13.347], [-4.142, 5.834, 13.38], [1.762, 7.333, 13.412], [-3.886, 8.888, 13.967], [3.985, 6.106, 14.576], [-0.32, 8.926, 14.693], [0.33, 4.009, 14.858], [-1.029, 4.934, 15.014], [1.804, 4.625, 15.309], [1.827, 7.468, 15.47], [-6.558, 7.49, 15.447], [-2.299, 10.384, 15.458], [-2.478, 4.385, 15.445], [-2.366, 7.324, 15.44], [-3.718, 5.512, 15.5], [0.338, 2.512, 15.517], [-0.871, 6.522, 15.552], [-5.222, 9.806, 15.829], [-2.419, 8.842, 16.292], [-6.552, 6.012, 16.313], [1.897, 5.995, 16.362], [-2.244, 5.855, 16.356], [-5.094, 5.08, 16.369], [-2.446, 3.0, 16.386], [1.777, 3.056, 16.395], [-0.964, 2.002, 16.416], [0.441, 7.022, 16.417], [-3.729, 9.983, 16.4], [-4.452, 7.452, 17.291], [-1.009, 9.43, 17.245], [-0.266, 4.481, 17.375], [0.335, 8.482, 17.324], [-3.746, 11.438, 17.363], [3.206, 6.471, 17.407], [-2.268, 5.916, 18.121], [1.777, 3.044, 18.126], [-0.938, 2.094, 18.208], [-5.073, 5.033, 18.152], [1.746, 5.93, 18.166], [-2.418, 8.855, 18.115], [0.39, 7.005, 18.227], [-3.788, 9.885, 18.191], [-2.398, 3.034, 18.207], [-6.456, 6.04, 18.138], [1.849, 7.413, 19.116], [-2.338, 10.399, 19.01], [-2.429, 7.417, 18.995], [1.765, 4.511, 19.078], [-3.73, 5.548, 19.007], [0.404, 2.543, 19.106], [-2.381, 4.46, 19.104], [-6.459, 7.465, 19.026], [-0.948, 6.513, 19.115], [-5.13, 9.393, 19.058], [3.872, 5.98, 19.957], [-0.265, 8.916, 19.934], [-3.766, 6.973, 20.005], [0.38, 4.032, 19.999], [-0.953, 4.981, 19.958], [-5.106, 7.934, 20.015], [-2.347, 10.395, 20.713], [1.824, 7.433, 20.85], [-0.911, 6.452, 20.88], [-5.109, 9.461, 20.838], [-2.33, 4.447, 20.874], [-6.559, 7.423, 20.815], [-3.741, 5.426, 20.801], [0.365, 2.541, 20.886], [-2.296, 7.468, 20.792], [1.787, 4.544, 20.875], [-2.33, 5.955, 21.754], [1.785, 3.033, 21.768], [-6.558, 5.958, 21.652], [-2.361, 3.037, 21.776], [-3.735, 9.955, 21.662], [0.403, 6.957, 21.778], [-2.285, 8.927, 21.649], [1.816, 5.948, 21.795], [-5.106, 4.928, 21.65], [-0.938, 2.041, 21.803], [-0.269, 4.495, 22.653], [-4.422, 7.442, 22.495], [-3.729, 11.375, 22.714], [0.391, 8.448, 22.662], [-0.955, 9.41, 22.7], [3.236, 6.436, 22.661], [1.746, 3.053, 23.515], [-2.3, 5.931, 23.489], [-5.038, 5.086, 23.412], [-0.95, 1.987, 23.624], [-2.414, 8.813, 23.415], [1.855, 5.976, 23.616], [-3.803, 9.792, 23.417], [0.395, 6.957, 23.581], [-6.419, 6.076, 23.414], [-2.366, 3.044, 23.586], [-2.349, 10.403, 24.169], [1.765, 7.482, 24.542], [1.897, 4.508, 24.488], [-2.492, 7.394, 24.362], [0.441, 2.419, 24.519], [-3.74, 5.635, 24.354], [-6.335, 7.477, 24.365], [-2.425, 4.479, 24.511], [-5.097, 9.234, 24.35], [-0.966, 6.509, 24.486]]}, "structure_relaxed_in_r2scan": {"lattice_angstrom": [[4.156, 5.901, 0.0], [-8.311, 5.901, 0.0], [-3.726, -1.638, 40.624]], "species": ["Y", "Y", "B", "B", "B", "B", "B", "B", "B", "B", "B", "B", "B", "B", "B", "B", "B", "B", "B", "B", "B", "B", "B", "B", "B", "B", "B", "Y", "B", "Y", "B", "As", "As", "Al", "Al", "As", "As", "In", "In", "In", "As", "Al", "Al", "Al", "As", "As", "As", "As", "As", "As", "In", "In", "In", "Al", "As", "Al", "As", "Al", "As", "As", "As", "As", "In", "In", "In", "Al", "As", "Al", "As", "Al", "As", "As", "As", "As", "In", "In", "In", "Al", "As", "Al", "As", "Al", "As", "As", "As", "As", "In", "In", "In", "Al", "Al", "As", "As", "Al", "As", "In", "As", "As", "In", "Al", "As", "As", "Al", "As", "Al", "As", "Y", "Y", "Y", "B", "B", "B", "B", "B", "B", "B", "B", "B", "B", "B", "B", "B", "B", "B", "B", "B", "B", "B", "B", "B", "B", "Y", "B", "Y", "B", "B", "B", "B", "B", "B", "B", "B", "B", "B", "B", "B", "B", "B", "B", "B", "B", "B", "B", "B", "B", "B", "B", "Y", "Y", "B", "B", "B", "B", "B", "B", "B", "B", "B", "B", "B", "B", "B", "B", "B", "B", "B", "B", "B", "B", "B", "B", "B", "B", "Y", "Y", "B", "B", "B", "B", "B", "B", "B", "B", "B", "B", "B", "B", "B", "B", "B", "B", "B", "B", "B", "B", "B", "B", "B", "B"], "cartesian_positions_angstrom": [[-4.936, 7.624, -15.286], [-0.684, 4.604, -15.323], [2.776, 6.56, -15.329], [-4.196, 11.506, -15.29], [-1.408, 9.539, -14.9], [-0.035, 8.565, -14.877], [-2.775, 6.119, -14.757], [1.358, 3.167, -14.307], [-2.63, 3.272, -14.473], [-0.072, 6.891, -14.465], [-5.5, 5.298, -14.474], [-7.032, 6.045, -14.263], [-1.442, 1.978, -14.243], [-4.16, 10.13, -14.218], [-2.95, 8.927, -14.468], [1.533, 6.193, -14.2], [-2.466, 10.301, -13.552], [-2.578, 4.814, -13.686], [1.061, 7.811, -13.571], [-4.083, 5.896, -13.722], [-1.51, 6.36, -13.679], [-7.057, 7.53, -13.412], [-0.111, 2.56, -13.344], [-3.004, 7.4, -13.639], [-5.553, 9.621, -13.33], [1.424, 4.717, -13.241], [-0.127, 4.088, -12.723], [3.664, 5.974, -12.318], [-1.474, 5.069, -12.434], [-4.455, 4.138, -12.0], [-4.135, 6.909, -12.401], [-5.675, 8.027, -11.907], [1.325, 7.603, -11.482], [-2.212, 6.92, -11.54], [0.219, 5.491, -11.226], [-4.109, 10.634, -9.514], [-4.278, 4.694, -9.275], [-2.164, 8.799, -9.493], [-6.017, 8.84, -9.369], [-2.217, 3.118, -9.232], [0.085, 4.366, -9.117], [-4.142, 11.763, -7.342], [-4.165, 5.936, -7.21], [-0.01, 5.926, -7.231], [-2.09, 7.277, -7.303], [2.077, 7.24, -7.298], [-6.228, 7.255, -7.279], [-4.156, 4.554, -5.194], [-4.156, 10.455, -5.194], [0.0, 4.554, -5.194], [-2.078, 8.852, -5.194], [2.078, 2.951, -5.194], [-2.078, 2.951, -5.194], [-4.156, 5.901, -3.117], [-2.078, 7.249, -3.117], [4.156, 5.901, -3.117], [-6.233, 7.249, -3.117], [0.0, 5.901, -3.117], [2.078, 7.249, -3.117], [-4.156, 4.554, -1.039], [-4.156, 10.455, -1.039], [0.0, 4.554, -1.039], [-2.078, 8.852, -1.039], [2.078, 2.951, -1.039], [-2.078, 2.951, -1.039], [-4.156, 5.901, 1.039], [-2.078, 7.249, 1.039], [4.156, 5.901, 1.039], [-6.233, 7.249, 1.039], [0.0, 5.901, 1.039], [2.078, 7.249, 1.039], [-4.156, 4.554, 3.117], [-4.156, 10.455, 3.117], [0.0, 4.554, 3.117], [-2.078, 8.852, 3.117], [-6.233, 8.852, 3.117], [-2.078, 2.951, 3.117], [-4.156, 5.901, 5.194], [-2.078, 7.249, 5.194], [4.156, 5.901, 5.194], [-6.233, 7.249, 5.194], [0.0, 5.901, 5.194], [2.078, 7.249, 5.194], [0.018, 4.523, 7.222], [-4.154, 4.551, 7.272], [-4.154, 10.464, 7.319], [-2.081, 8.858, 7.245], [-2.072, 2.942, 7.271], [-6.217, 8.815, 7.314], [0.051, 5.872, 9.262], [-4.17, 5.928, 9.321], [-2.053, 7.206, 9.302], [2.099, 7.233, 9.355], [-4.147, 11.775, 9.442], [-6.23, 7.286, 9.486], [-2.208, 8.998, 11.182], [0.171, 4.401, 11.214], [-4.165, 4.498, 11.334], [-2.02, 3.021, 11.349], [-6.183, 8.834, 11.411], [-4.338, 10.49, 11.593], [-1.992, 7.078, 13.083], [0.163, 5.674, 13.301], [-6.148, 7.234, 13.32], [-4.132, 5.843, 13.385], [1.826, 7.357, 13.416], [-3.932, 8.831, 14.02], [3.99, 6.114, 14.619], [-0.301, 8.888, 14.717], [0.324, 3.964, 14.618], [-1.074, 4.811, 14.744], [1.74, 4.503, 15.291], [1.83, 7.445, 15.51], [-6.513, 7.465, 15.46], [-2.298, 10.354, 15.446], [-2.456, 4.438, 15.466], [-2.401, 7.3, 15.494], [-3.762, 5.524, 15.518], [0.403, 2.603, 15.559], [-0.938, 6.36, 15.535], [-5.233, 9.856, 15.881], [-2.424, 8.826, 16.314], [-6.564, 5.979, 16.322], [1.81, 5.918, 16.343], [-2.395, 5.906, 16.469], [-5.112, 5.056, 16.392], [-2.433, 3.03, 16.372], [1.88, 2.956, 16.462], [-0.95, 2.075, 16.432], [0.38, 6.933, 16.379], [-3.711, 9.977, 16.392], [-4.458, 7.43, 17.355], [-1.003, 9.393, 17.212], [-0.298, 4.474, 17.316], [0.324, 8.434, 17.262], [-3.784, 11.44, 17.298], [3.18, 6.454, 17.307], [-2.345, 5.923, 18.176], [1.806, 2.978, 18.175], [-0.962, 2.042, 18.214], [-5.11, 4.973, 18.175], [1.752, 5.908, 18.158], [-2.407, 8.864, 18.141], [0.375, 6.978, 18.208], [-3.776, 9.928, 18.224], [-2.42, 2.999, 18.179], [-6.524, 5.97, 18.181], [1.813, 7.394, 19.124], [-2.336, 10.359, 19.087], [-2.398, 7.439, 19.058], [1.734, 4.486, 19.066], [-3.778, 5.46, 19.074], [0.375, 2.528, 19.097], [-2.387, 4.426, 19.092], [-6.528, 7.389, 19.072], [-0.958, 6.47, 19.104], [-5.118, 9.425, 19.093], [3.837, 5.963, 19.917], [-0.286, 8.892, 19.942], [-3.797, 6.956, 19.967], [0.354, 4.01, 20.009], [-0.978, 4.951, 19.983], [-5.131, 7.914, 19.974], [-2.342, 10.354, 20.791], [1.799, 7.411, 20.868], [-0.938, 6.447, 20.891], [-5.123, 9.426, 20.87], [-2.381, 4.419, 20.885], [-6.568, 7.396, 20.852], [-3.766, 5.46, 20.878], [0.347, 2.511, 20.897], [-2.37, 7.425, 20.865], [1.775, 4.517, 20.883], [-2.325, 5.91, 21.799], [1.764, 3.009, 21.78], [-6.608, 5.929, 21.699], [-2.397, 3.005, 21.807], [-3.76, 9.952, 21.711], [0.386, 6.939, 21.81], [-2.332, 8.883, 21.723], [1.811, 5.927, 21.81], [-5.12, 4.944, 21.732], [-0.963, 2.005, 21.819], [-0.283, 4.463, 22.662], [-4.451, 7.423, 22.509], [-3.755, 11.353, 22.804], [0.363, 8.424, 22.726], [-0.98, 9.388, 22.759], [3.208, 6.412, 22.735], [1.72, 3.034, 23.535], [-2.306, 5.894, 23.558], [-5.059, 5.063, 23.486], [-0.954, 1.999, 23.646], [-2.445, 8.789, 23.482], [1.795, 5.925, 23.643], [-3.83, 9.759, 23.475], [0.369, 6.931, 23.633], [-6.427, 6.052, 23.462], [-2.381, 3.018, 23.635], [-2.386, 10.386, 24.225], [1.772, 7.435, 24.555], [1.854, 4.471, 24.53], [-2.529, 7.359, 24.424], [0.43, 2.406, 24.564], [-3.751, 5.622, 24.424], [-6.337, 7.479, 24.396], [-2.449, 4.453, 24.578], [-5.138, 9.185, 24.396], [-0.995, 6.497, 24.561]]}}], "notes_on_the_results": {"notes": ["the search could add or remove atoms at the chemical potentials given, as if from a reservoir, and the interface energy includes what that gained; had the two crystals been their only source, with pure elements left over or the alloy's proportions shifted, the same cells would give 2.43 J/m², or less if those elements reacted in turn"]}, "run_times": ["structure search with the learned potential PET-MAD (209 atoms): 1,408 s on 16 vCPUs (AMD EPYC).", "r²SCAN relaxation in our DFT code (209 atoms): 530 s on 16 vCPUs (AMD EPYC).", "r²SCAN single point in our DFT code (209 atoms): 1,792 s on 16 vCPUs (Intel Xeon)."]}